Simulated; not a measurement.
{"formula": "Ta4RuC2", "space_group": "Cmcm", "property": "Bader charges", "method": {"name": "r²SCAN, with Bader's analysis of the density", "program": "our DFT code", "known_error": "In our tests on over 100 crystals, our DFT code's and VASP's mean charges of an element differed by 0.01 e in the median, and by about 0.3 e at most, in perchlorates, where our DFT code's match a calculation with all the electrons."}, "notes": ["Sites are numbered by element in the order of the structure's list, and are given only where an element's atoms differ by 0.05 e or more.", "A Bader charge is not an oxidation state: in a salt it's usually smaller, and in an alloy it also counts how the atoms share the space.", "Our own script averages the atoms' charges, and gives any maximum of the density on a bond between two like atoms of a non-metal or metalloid to those atoms.", "Electrons between the atoms, as in an electride, count as an atom's unless the density has a maximum there.", "The values leave out spin–orbit coupling."], "values": {"mean_charges_e": {"Ta": 1.44, "Ru": -1.67, "C": -2.04}, "charges_of_unlike_sites_e": {"Ta1": 1.66, "Ta2": 1.17, "Ta3": 1.46}, "mean_basin_volumes_Å3": {"Ta": 13.2, "Ru": 20.4, "C": 11.7}}, "structure": {"cell": {"a": 3.142, "b": 10.841, "c": 11.327}, "sites": [["Ta", "4a", 0, 0, 0], ["Ta", "4c", 0, 0.4177, 0.25], ["Ta", "8f", 0, 0.267, 0.6078], ["Ru", "4c", 0, 0.1045, 0.25], ["C", "8f", 0, 0.3655, 0.0604]], "relaxed_in": "r²SCAN", "starting_structure": "a calculated one from the Alexandria database"}, "ground_state": {"method": "r²SCAN", "program": "our DFT code", "energy_above_hull_meV_per_atom": 70, "magnetic_order": "none"}, "run_times": {"this_property": ["Our DFT code, r²SCAN single point with Bader charges (14 atoms, 576 k-points): 11 s on 16 vCPUs (AMD EPYC)."]}}